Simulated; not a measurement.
{"formula": "Pb6Se5", "space_group": "C2/m", "property": "Seebeck coefficient against doping and temperature", "of": {"carriers": "holes"}, "method": {"name": "Boltzmann equation at a constant relaxation time, on HSE06's bands with spin–orbit coupling, as our own script fitted them to its levels and r²SCAN's", "program": "The DFT code and BoltzTraP2 26.3.1", "known_error": "In our tests on five undoped semimetals at 300 K, it had the wrong sign in two, and missed the measured coefficients by 8 to 79 μV/K, while it gave another, Fe₂VAl, a false gap of about 1 eV. In later tests with the DFT code on ScAs and WSi₂, whose bands overlap by over 1 eV, it had the right signs, and missed their small coefficients by up to 7 μV/K. Our only test on a doped crystal whose bands overlap by over 0.1 eV in r²SCAN was Cu₃SbSe₄, which is really a semiconductor, and there it missed measured coefficients by up to 370 μV/K."}, "notes": ["BoltzTraP2 interpolated the bands from 801 k-points that symmetry leaves distinct, and misses further points near the edges by about 6 meV.", "Each mass is that of one parabolic band with as many holes and the same conductivity or Seebeck coefficient. Those are of the holes alone, and count the undoped crystal's own among them.", "The values without an axis are for grains of all orientations side by side. In so low a symmetry the axes are the conductivity's principal ones, which are found anew at each doping and temperature.", "While one sign of carrier conducts, the coefficient depends on how the relaxation time changes with energy, and not on its length. The second set of values has scattering in proportion to the density of states, which in doped crystals missed measurements by more, nearly always falling short, and sometimes had the wrong sign. Among undoped semimetals it had the measured sign in CoSi, NbP, NbAs, TaAs and ScAs, but on r²SCAN's bands not in Fe₂VAl.", "Doping only moves the Fermi level in the static crystal's bands, which is crude at 10²¹ per cm³. Phonon drag and polarons are left out, and whether the crystal can be so doped or so heated isn't calculated."], "caution": "Some of these results are doubtful; see the notes after them.", "values": {"net_doping_per_cm3": [1e+18, 1e+19, 1e+20, 1e+21], "seebeck_coefficient_microvolt_per_K": {"300 K": [-15, -14, -1, 25], "600 K": [-14, -13, -1, 40], "900 K": [-10, -9, -1, 40]}, "seebeck_coefficient_with_scattering_by_density_of_states_microvolt_per_K": {"300 K": [13, 14, 16, 1], "600 K": [18, 18, 19, 9], "900 K": [20, 20, 21, 13]}, "seebeck_coefficient_by_axis_microvolt_per_K": {"best conducting": {"300 K": [40, 41, 45, 26], "600 K": [70, 71, 75, 47], "900 K": [82, 82, 85, 58]}, "second": {"300 K": [-41, -41, -31, 17], "600 K": [-59, -59, -53, 20], "900 K": [-63, -63, -60, 4]}, "third": {"300 K": [-69, -69, -64, 34], "600 K": [-97, -97, -93, 31], "900 K": [-101, -100, -97, -1]}}, "conductivity_over_relaxation_time_1e18_per_ohm_m_s": {"300 K": [42, 42, 41, 82], "600 K": [50, 50, 50, 79], "900 K": [60, 60, 59, 78]}, "conductivity_over_relaxation_time_by_axis_1e18_per_ohm_m_s": {"best conducting": {"300 K": [52, 53, 60, 170], "600 K": [64, 64, 71, 170], "900 K": [78, 78, 84, 160]}, "second": {"300 K": [42, 41, 37, 45], "600 K": [49, 48, 45, 44], "900 K": [56, 56, 53, 46]}, "third": {"300 K": [33, 32, 26, 27], "600 K": [39, 38, 34, 27], "900 K": [45, 45, 41, 30]}}, "undoped_seebeck_coefficient_microvolt_per_K": {"300 K": -15, "600 K": -15, "900 K": -10}, "undoped_seebeck_coefficient_with_scattering_by_density_of_states_microvolt_per_K": {"300 K": 13, "600 K": 18, "900 K": 20}, "undoped_seebeck_coefficient_by_axis_microvolt_per_K": {"best conducting": {"300 K": 40, "600 K": 70, "900 K": 82}, "second": {"300 K": -41, "600 K": -59, "900 K": -63}, "third": {"300 K": -69, "600 K": -97, "900 K": -101}}, "undoped_conductivity_over_relaxation_time_1e18_per_ohm_m_s": {"300 K": 42, "600 K": 50, "900 K": 60}, "undoped_conductivity_over_relaxation_time_by_axis_1e18_per_ohm_m_s": {"best conducting": {"300 K": 52, "600 K": 64, "900 K": 78}, "second": {"300 K": 42, "600 K": 49, "900 K": 56}, "third": {"300 K": 33, "600 K": 39, "900 K": 45}}, "undoped_carriers_of_each_sign_per_cm3": {"300 K": 1.8e+20, "600 K": 2.5e+20, "900 K": 3.4e+20}, "fermi_level_below_the_valence_band_top_eV": {"300 K": [0.42, 0.42, 0.44, 0.64], "600 K": [0.43, 0.43, 0.45, 0.63], "900 K": [0.44, 0.44, 0.46, 0.62]}, "conductivity_mass_in_electron_masses": {"300 K": [0.22, 0.22, 0.23, 0.35], "600 K": [0.25, 0.25, 0.26, 0.37], "900 K": [0.29, 0.29, 0.3, 0.4]}, "seebeck_mass_in_electron_masses": {"300 K": [0.6, 0.6, 0.66, 0.87], "600 K": [0.69, 0.69, 0.72, 0.79], "900 K": [0.72, 0.72, 0.74, 0.71]}, "highest_power_factor_over_relaxation_time_1e10_W_per_m_K2_s": {"300 K": 5.8, "600 K": 13, "900 K": 12}, "doping_at_that_power_factor_per_cm3": {"300 K": 7e+20, "600 K": 9e+20, "900 K": 1e+21}, "seebeck_coefficient_at_that_power_factor_microvolt_per_K": {"300 K": 30, "600 K": 43, "900 K": 40}, "overlap_of_these_bands_eV": 0.6}, "structure": {"cell": {"a": 7.348, "b": 12.75, "c": 7.431, "beta": 109.3}, "sites": [["Pb", "4i", 0.2624, 0, 0.7514], ["Pb", "8j", 0.2341, 0.3424, 0.736], ["Se", "2a", 0, 0, 0], ["Se", "4g", 0, 0.3239, 0], ["Se", "4h", 0, 0.1653, 0.5]], "relaxed_in": "r²SCAN+rVV10", "starting_structure": "a calculated one from the Alexandria database"}, "ground_state": {"method": "r²SCAN+rVV10", "program": "dft", "energy_above_hull_meV_per_atom": 110, "magnetic_order": "none"}, "notes_on_the_results": {"notes": ["The bands are r²SCAN's, corrected by a fit to HSE06's own levels at 38 k-points. Near the edges the fit misses a point that is left out of it by about 4 meV, on average.", "The bands have an overlap of 0.60 eV, against an overlap of 0.53 eV in r²SCAN with spin–orbit coupling. A narrow gap or an overlap can change much with the method, and these results with it. HSE06 was made self-consistent on a thin k-mesh, which can widen a narrow gap by about 0.05 eV.", "Within 0.3 eV of their top, the valence bands have maxima at the zone-boundary point k = (0, 0, 0.5) (one valley) and at a point near k = (0.47, 0, 0) (2 valleys, 0.24 eV lower). Here k is in the reciprocal axes of the conventional cell. Valleys with a barrier of under 15 meV between them count as one.", "If the real crystal has a gap, even HSE06 may leave it too narrow or closed, since the structure was relaxed without one, which can move the bonds that set it.", "The undoped crystal's own electrons and holes change the coefficient by 10 μV/K or more up to 10²⁰ per cm³ at 300 K, up to 10²⁰ at 600 K and up to 10²¹ at 900 K, and the second set's often at heavier doping and lower temperature too. Those values, of which some even have their sign reversed, hang on the overlap, and on giving electrons and holes the same relaxation time.", "The undoped values hang on the overlap, and the coefficient above all on the assumption that electrons and holes have the same relaxation time. At 300, 600 and 900 K the two sets disagree even in its sign, so the bands alone don't settle it.", "The highest power factor is sought among the dopings of 10¹⁷ to 10²¹ per cm³ that give the coefficient the carriers' own sign, and leave the Fermi level within 0.5 eV of the overlap. At 900 K it is still rising at one of those limits. At 300, 600 and 900 K its coefficient is under 100 μV/K in size, so the carriers' own conduction of heat would leave a poor thermoelectric.", "The remaining notes are on the crystal's structure and ground state.", "Spin–orbit coupling takes the ground state's density of states at the Fermi level from 0.08 to 0.15 per eV per atom."]}, "run_times": {"this_property": ["r²SCAN single point, 3 runs (11 atoms): from 4 s (3×3×3 k-mesh) to 79 s (288 k-points) on 4 vCPUs, summing to 1.9 min.", "r²SCAN single point with band energies, 3 runs (11 atoms, 135 k-points): from 12 s (bands at 34 k-points) to 82 s (bands at 241 k-points) on 4 vCPUs, summing to 2.4 min.", "r²SCAN+SOC single point with band energies, 13 runs (11 atoms, 180 k-points): from 37 s (bands at 8 k-points) to 75 s (bands at 87 k-points) on 16 vCPUs (AMD EPYC), summing to 13 min.", "Gaussian-process model of a hybrid's correction to the bands, 3 runs: 2 s each on 4 vCPUs (AMD EPYC), summing to 6 s.", "HSE06+SOC single point with band energies, 4 runs (11 atoms, 18 k-points, light settings): from 64 s (bands at 6 k-points) to 75 s (bands at 9 k-points) on 32 vCPUs (AMD EPYC), summing to 4.6 min.", "BoltzTraP2, band interpolation and Boltzmann transport (11 atoms, 8 bands, 801 irreducible k-points): 26 s on 4 vCPUs (AMD EPYC).", "BoltzTraP2, band interpolation and search for valleys (11 atoms, 8 bands, 801 irreducible k-points): 22 s on 4 vCPUs (AMD EPYC).", "Together these used 6.3 vCPU-hours."]}}